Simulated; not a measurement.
{"formula": "Sc3TaCo4", "space_group": "Pmmm", "property": "electric field gradients and quadrupole couplings", "method": {"name": "r²SCAN", "program": "dft", "known_error": "In our tests on 74 crystals, none a known magnet or with a U, 83 quadrupole couplings lay typically 10% from the measured ones, but small ones can be far off, and in four salts with nearly degenerate d orbitals Fe's Mössbauer splittings were mostly 1.6 to 3 times too large."}, "notes": ["The gradients are for atoms at rest. Vzz is the tensor's principal value of largest size. A coupling is the size of eQVzz/h, for the isotope's tabulated quadrupole moment Q (Stone, IAEA, INDC(NDS)-0833, 2021). A site's number counts its element's sites in the structure's order.", "Spin–orbit coupling is left out, which can move the gradients at and beside Ta. In our tests it moved some heavy elements' by next to nothing, and Bi's in Bi₂Se₃ by over half.", "The gradients are those of the magnetic state, whose order, uneven filling of the orbitals or slight distortion can give a site a gradient or an asymmetry that the structure's symmetry forbids. Where it makes a site's atoms differ, the largest is given. An NQR line leaves out the hyperfine field of that order, which would split it.", "The remaining notes are on the crystal's structure and ground state.", "r²SCAN puts the magnetic metals Cr, Fe and Co too low in energy beside many of their compounds, so one that has been made can seem unstable, most of all where that element is among its competing phases.", "r²SCAN can give a metal moments that are too large, or that the real one lacks, and can choose the wrong order."], "caution": "Some of these results are doubtful; see the notes after them.", "values": {"sites": {"Sc1": {"Vzz_1e21_V_per_m2": -0.86, "asymmetry": 0.28, "Vzz_axis": "along b", "isotope": "45Sc", "quadrupole_coupling_size_MHz": 4.59, "highest_NQR_line_MHz": 0.976}, "Sc2": {"Vzz_1e21_V_per_m2": 0.79, "asymmetry": 0.11, "Vzz_axis": "along a", "isotope": "45Sc", "quadrupole_coupling_size_MHz": 4.22, "highest_NQR_line_MHz": 0.903}, "Ta": {"Vzz_1e21_V_per_m2": -8.57, "asymmetry": 0.97, "isotope": "181Ta", "quadrupole_coupling_size_MHz": 657, "highest_NQR_line_MHz": 126}, "Co1": {"Vzz_1e21_V_per_m2": -1.91, "asymmetry": 0.04, "isotope": "59Co", "quadrupole_coupling_size_MHz": 19.4, "highest_NQR_line_MHz": 4.15}, "Co2": {"Vzz_1e21_V_per_m2": 1.01, "asymmetry": 0.6, "isotope": "59Co", "quadrupole_coupling_size_MHz": 10.3, "highest_NQR_line_MHz": 2.12}, "Co3": {"Vzz_1e21_V_per_m2": 0.15, "asymmetry": 0.58, "isotope": "59Co", "quadrupole_coupling_size_MHz": 1.5, "highest_NQR_line_MHz": 0.31}}}, "structure": {"cell": {"a": 3.104, "b": 4.417, "c": 8.872}, "sites": [["Sc", "1a", 0, 0, 0], ["Sc", "2r", 0, 0.5, 0.2482], ["Ta", "1c", 0, 0, 0.5], ["Co", "1f", 0.5, 0.5, 0], ["Co", "1h", 0.5, 0.5, 0.5], ["Co", "2s", 0.5, 0, 0.2685]], "relaxed_in": "r²SCAN", "starting_structure": "a guess, made by putting other elements into another crystal's structure, and relaxing or resizing it with learned potentials"}, "ground_state": {"method": "r²SCAN", "program": "dft", "energy_above_hull_meV_per_atom": 5, "magnetic_order": "ferromagnetic"}, "notes_on_the_results": {"notes": ["At Ta, Co1, Co2 and Co3, a coarser mesh of k-points may change the gradient by up to a quarter, or by 0.04 × 10²¹ V/m² where it is small.", "Where the asymmetry is near 1, Vzz's sign and axis say little."]}, "run_times": {"this_property": ["r²SCAN single point with electric field gradients, 2 runs (8 atoms, spin-polarised): 65 s (1,500 k-points) and 2.3 min (3,276 k-points) on 16 vCPUs (AMD EPYC)."]}}